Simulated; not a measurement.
{"formula": "AgAu4Sn", "space_group": "C2/m", "property": "Mössbauer parameters", "of": {"nucleus": "197Au"}, "method": {"name": "r²SCAN", "program": "dft", "known_error": "Those of linear gold(I) were 11 to 38% too small, and those of square-planar gold(III) up to 1.9 mm/s off, most of all where the measured one is near zero."}, "notes": ["Spin–orbit coupling is left out, which can move the gradients at and beside Au and Sn. In our tests it moved some heavy elements' by next to nothing, and Bi's in Bi₂Se₃ by over half."], "caution": "Some of these results are doubtful; see the notes after them.", "structure": {"cell": {"a": 5.058, "b": 8.977, "c": 5.091, "beta": 107.57}, "sites": [["Ag", "2a", 0, 0, 0], ["Au", "4g", 0, 0.3326, 0], ["Au", "4h", 0, 0.1645, 0.5], ["Sn", "2d", 0, 0.5, 0.5]], "relaxed_in": "r²SCAN", "starting_structure": "a calculated one from the Alexandria database"}, "values": {"sites": {"Au1": {"isomer_shift_mm_per_s": null, "quadrupole_splitting_mm_per_s": 0.63, "Vzz_1e21_V_per_m2": 5.75, "asymmetry": 0.42, "Vzz_axis": "at 69° to its shortest bond (to Au)"}, "Au2": {"isomer_shift_mm_per_s": null, "quadrupole_splitting_mm_per_s": -0.54, "Vzz_1e21_V_per_m2": -4.99, "asymmetry": 0.32, "Vzz_axis": "at 83° to its shortest bond (to Sn)"}}}, "ground_state": {"method": "r²SCAN", "program": "dft", "energy_above_hull_meV_per_atom": 53, "magnetic_order": "none"}, "notes_on_the_results": {"notes": ["The parameters are for atoms at rest. Velocities are for the γ ray of 77.3 keV. The splitting has the sign of eQVzz, for the ground level's tabulated quadrupole moment Q of +547 mb (Stone, IAEA, INDC(NDS)-0833, 2021). A site's number counts its element's sites in the structure's order.", "At Au1 the isomer shift comes out as +0.05 mm/s.", "At Au1, a coarser mesh of k-points changes the quadrupole splitting by 0.03 mm/s.", "At Au2 the isomer shift comes out as +0.46 mm/s.", "At Au2, a coarser mesh of k-points changes the quadrupole splitting by 0.03 mm/s.", "By Löwdin's projections in the DFT code, Au1's d orbitals hold 9.76 electrons, and dxy + dx²−y² − (dxz + dyz)/2 − dz² is +0.03, with z along the axis of Vzz; Au2's d orbitals hold 9.74 electrons, and dxy + dx²−y² − (dxz + dyz)/2 − dz² is −0.04, with z along the axis of Vzz. These counts move charge from anions to cations, so they compare only between sites with like neighbours, and to about 0.03 electron. A positive imbalance makes Vzz more positive, but uneven p orbitals, which aren't counted, often outweigh it.", "The isomer shift is against a source in Pt, from the density at the nucleus by a straight line that is fitted to the measured shifts of 12 sites. It misses those by nearly a fifth of their range, so the shift isn't given as a value."]}, "run_times": {"this_property": ["r²SCAN single point with electric field gradients (6 atoms, 16×16×16 k-mesh): 34 s on 16 vCPUs (Intel Xeon).", "r²SCAN single point with electric field gradients on a coarser k-mesh as a check (6 atoms, 1,760 k-points): 76 s on 4 vCPUs (Intel Xeon).", "r²SCAN single point (6 atoms, 864 k-points): 53 s on 4 vCPUs (AMD EPYC).", "Together these used 18 vCPU-minutes."]}}